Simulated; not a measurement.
{"formula": "FeTa2O6", "space_group": "P4_2/mnm", "property": "a calculation that gave no result", "of": {"calculation": "magnetocrystalline anisotropy", "settings": {"functional": "r2SCAN", "self-consistent": false}}, "method": {"name": "magnetocrystalline anisotropy, for the crystal as relaxed in r²SCAN+U (U = 2.5 eV on Fe)", "program": "dft"}, "notes": ["The remaining notes are on the crystal's structure and ground state.", "In our tests on oxides, the gap in r²SCAN with a U missed measured ones by 0.5 eV on average, and was about as often too wide as too narrow.", "r²SCAN+U can choose the wrong magnetic order, or give one to a crystal that really has none."], "structure": {"cell": {"a": 4.77, "c": 9.203}, "sites": [["Fe", "2a", 0, 0, 0], ["Ta", "4e", 0, 0, 0.3307], ["O", "4f", 0.3116, 0.3116, 0], ["O", "8j", 0.2932, 0.2932, 0.32]], "relaxed_in": "r²SCAN+U (U = 2.5 eV on Fe)", "starting_structure": "a measured one from the Crystallography Open Database"}, "ground_state": {"method": "r²SCAN+U", "program": "dft", "energy_above_hull_meV_per_atom": 0, "magnetic_order": "antiferromagnetic"}, "notes_on_the_results": {"notes": ["The anisotropy is not settled, since the spins' response to spin–orbit coupling comes out unstable. An unstable response may be the method's fault, or the calculated collinear order may be no minimum."]}, "run_times": {"this_calculation": ["r²SCAN single point with force-theorem magnetic anisotropy, stopped by an error, 3 runs (36 atoms, 45 k-points, spin-polarised): 70 s to 2.2 min each on 16 vCPUs (AMD EPYC), summing to 5.0 min."]}}